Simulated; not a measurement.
{"step": "H2* → 2 H*", "covered_by": "(MeCp)*, 4 in the cell, or 2.5 a nm²", "abbreviations": {"MeCp": "methylcyclopentadienyl, C6H7"}, "face": "Ru(0001)", "about": "Part of a network of reactions for the thermal atomic layer deposition of Ru on itself. The slab was cut from the crystal at rev-vdW-DF2's lattice (a = 2.711, c = 4.276 Å), and is 6.4 Å thick, with its lowest 50% of atoms held. In rev-vdW-DF2's tests of this slab with Cl, CO and an adatom, a finer k-mesh than the energies' moved an energy of adsorption by up to 0.01 eV (0.5%), a wider cell (where the site was the same) by 0.01 eV (0.6%), and more held layers by 0.07 eV (3.3%), where the percentages are of those energies' mean size.", "method": "Plane-wave PAW DFT in our DFT code. rev-vdW-DF2 made the structures and vibrations, from starts that learned potentials proposed, and r²SCAN+rVV10, optB88-vdW and RPBE are single points on those structures. optB88-vdW is close kin to rev-vdW-DF2, so their agreement shows little. RPBE has no dispersion, so it binds large fragments too weakly, to the slab and to each other. A star marks what is adsorbed. Energies are electronic, with no zero-point energy unless they say so. PET-MAD ran with D3 dispersion. The slab is Ru100, with its lowest 50 atoms held, in a cell of 1.59 nm² by 22.5 Å, with a dipole correction. Its k-mesh is 2×2 shifted for structures and 3×3 shifted for energies, which are extrapolated from a Gaussian smearing of 0.2 eV. Each energy had a search for lower electronic states. rev-vdW-DF2's also tested for a magnet, and the other methods have spin only where it found one. In a bond or a structure the slab's atoms are marked (s) and the layer's (l), and z is from the slab's highest atom under the layer alone. Atoms count as bonded within 1.22 times the sum of their covalent radii plus 0.1 Å, and hollows of different stacking aren't told apart. Wavenumbers are with the slab held still, so by the reduced mass the stretch of a bond to one of its atoms is too low, by up to about half where that atom is much the lighter. The layer is held still too, so the stretch of a heavy atom's bond to one of its light atoms can be several times too low. The layer's copies are spectators, and whatever the equation names is added to them. Every structure has that same count, which stay whole on the slab but are arranged anew, and its energy is taken against the layer alone, as its own search arranged it, which needn't be the lowest way. What is added can squeeze the spectators into the rest of a small cell, which can cost more than on a wide face at this coverage. Only a metal atom that is added, bare or in a complex, may bond to spectators, and not if one of its ligands is their like. Any other bond to one counts as another species, and so as another step. Whether such a layer would form, or last at a process's temperature, isn't tested here. Each reactant and product is at its lowest found, in a cell of its own with the whole layer. But H2* was sought by landing the free molecule, so a lower form may lie behind a barrier. A path may pass through such a form, and the values still count from the given one.", "the_layer_alone_in_rev-vdW-DF2": {"copies_by_their_bonds": {"C to 1 Ru (×5)": 3, "C to 1 Ru (×4); C to 2 Ru": 1}}, "search": "The learned potential PET-MAD began 18 scans and 40 guesses with the bonds half made, tried tops in 64 further arrangements of the spectators, and refined the lowest. DFT tried 4 of its lowest paths, and a lower one may exist. Moves between sites, of the spectators too, are taken to be faster than the step.", "known_errors": ["Against 15 barriers of small molecules on Ru, Rh, Ir and NiAl, derived from measurements (three are those of functionals that match molecular beams, one of them RPBE), the mean absolute error was 0.41 eV (46% of the mean size) in rev-vdW-DF2, 0.50 (55%) in r²SCAN+rVV10, 0.35 (39%) in optB88-vdW and 0.16 (18%) in RPBE. On average rev-vdW-DF2 put the 7 from the gas 0.56 eV (77%) too low, the 5 splittings on the surface 0.29 eV (31%) too low and the 3 recombinations 0.28 eV (22%) too high. In rev-vdW-DF2, 29 differences between them of over 0.2 eV (0.87 on average) were 58% off, and 86% had the right sign. So rev-vdW-DF2 missed our pass mark (0.2 eV and 25%, with differences under 50% off and 85% right in sign). RPBE met it. Trends between faces are barely tested. No measured case had a halogen, a precursor or a large ligand, or was on Mo or a silicide.", "That check is of clean faces. Among spectators only two values were checked, water's binding among O on Ru and CO's barrier to burning among O on Rh (with 0.44 of a layer, against the measured 0.5), and the mean absolute error was 0.18 eV (20% of the mean size) in rev-vdW-DF2, 0.33 (37%) in r²SCAN+rVV10, 0.18 (21%) in optB88-vdW and 0.27 (30%) in RPBE. These are too few for a pass.", "A lower arrangement may exist. A fragment that is no step's reactant has seldom had such a start.", "Of 161 random states and tops on covered faces, a search twice as long from another seed found one lower by over 0.1 eV for 29 (18%), by 1.12 eV at most, and only a higher one for 25. It found one for 1 of the 2 that had none.", "In 14 random cases with no spin in the narrower cells, VASP's r²SCAN+rVV10 gave the saddles' heights over their two ends within 0.008 eV of this program's on average (1.0% of their mean size), and 0.04 eV at worst."], "outcome": "The top is a saddle that was converged on DFT's forces, with a negative curvature along its mode. DFT relaxations from its two sides gave the structures before and after it. Those could stop at 0.05 eV/Å, so either may be a shelf and no true minimum.", "top_above_the_reactants_eV": {"covered": {"rev-vdW-DF2": 0.0, "r²SCAN+rVV10": 0.0, "optB88-vdW": 0.01, "RPBE": 0.0, "range": "0.01 eV, of values near zero (0.01 eV without RPBE)"}, "clean": {"rev-vdW-DF2": 0.04, "r²SCAN+rVV10": 0.02, "optB88-vdW": 0.05, "RPBE": 0.04}}, "top_above_the_free_molecule_eV": {"covered": {"rev-vdW-DF2": -0.36, "r²SCAN+rVV10": -0.53, "optB88-vdW": -0.26, "RPBE": -0.01, "range": "0.52 eV, 179% of their mean size (0.27 eV without RPBE)", "signs": "too near zero to tell"}, "clean": {"rev-vdW-DF2": -0.49, "r²SCAN+rVV10": -0.67, "optB88-vdW": -0.39, "RPBE": -0.25}}, "top_above_the_products_eV": {"covered": {"rev-vdW-DF2": 0.84, "r²SCAN+rVV10": 0.87, "optB88-vdW": 0.81, "RPBE": 0.8, "range": "0.07 eV, 8% of their mean size (0.06 eV without RPBE)"}, "clean": {"rev-vdW-DF2": 0.75, "r²SCAN+rVV10": 0.79, "optB88-vdW": 0.72, "RPBE": 0.7}}, "reaction_energy_eV": {"covered": {"rev-vdW-DF2": -0.84, "r²SCAN+rVV10": -0.87, "optB88-vdW": -0.8, "RPBE": -0.8, "range": "0.07 eV, 8% of their mean size (0.07 eV without RPBE)", "signs": "agree"}, "clean": {"rev-vdW-DF2": -0.71, "r²SCAN+rVV10": -0.77, "optB88-vdW": -0.67, "RPBE": -0.66}}, "rise_of_the_top_from_the_clean_face_eV": {"rev-vdW-DF2": 0.13, "r²SCAN+rVV10": 0.14, "optB88-vdW": 0.13, "RPBE": 0.24, "range": "0.11 eV, 69% of their mean size (0.01 eV without RPBE)", "signs": "agree"}, "entrance": "PET-MAD pressed the molecule through the layer onto the slab and lifted it off in several ways, and DFT relaxed only the highest point of the lowest one or two, with the height of its centre held and springs that keep its bonds from stretching far, which can raise it. A point whose layer then moved by over 0.8 Å is passed over, so the easiest way in may be lower. It lay 4.6 Å from the slab, and at -0.05 eV against the free molecule in rev-vdW-DF2. So no clear barrier over the gas was seen, but the potential may hide one further in.", "rates": {"about": "By transition-state theory, at kT/h over the highest in free energy of the top and the two sides, with no tunnelling, diffusion or count of equivalent paths. Where two fragments meet, a constant is per site, and is to be multiplied by both coverages. The adsorbate's atoms vibrate harmonically on a rigid slab, with imaginary modes and those under 50 cm⁻¹ raised to that, which understates the entropy of what is loosely bound. They leave out the layer's own vibrations and the entropy of its arrangements.", "°C": [200, 300, 400], "forward": "In every method its free energy only falls, so it's at the theory's ceiling of kT/h, about 1e13 per s.", "backward": {"rev-vdW-DF2_zero_point_change_to_the_top_eV": -0.03, "rev-vdW-DF2_prefactor_over_the_top_at_300_°C_per_s": "4.0e+13", "log10_rate_constant_per_s": {"rev-vdW-DF2": [4.5, 6.2, 7.4], "r²SCAN+rVV10": [4.1, 5.9, 7.1], "optB88-vdW": [4.9, 6.5, 7.7], "RPBE": [4.8, 6.5, 7.7], "range": [0.8, 0.6, 0.6], "range_without_RPBE": [0.8, 0.6, 0.6]}}, "from_the_gas": {"about": "Of an ideal gas that is trapped at every collision, and then either leaves or takes this step, on 15 sites a nm². It assumes a free way to where the path begins, which may be a ready hole in the layer, so the real chance may be orders of magnitude lower.", "collisions_per_site_and_s_at_10_Pa": [57000.0, 52000.0, 48000.0], "log10_chance_per_collision_if_the_way_in_is_free": {"rev-vdW-DF2": [0.0, 0.0, 0.0], "r²SCAN+rVV10": [0.0, 0.0, 0.0], "optB88-vdW": [0.0, -0.1, -0.1], "RPBE": [-1.8, -1.7, -1.5], "range": [1.8, 1.7, 1.5], "range_without_RPBE": [0.0, 0.1, 0.1]}}}, "in_rev-vdW-DF2": {"apart": {"H2*": "H to 1 Ru (×2)", "H*": "H to 3 Ru"}, "along_the_path": {"before": {"eV_against_the_top_on_the_structures_mesh": 0.0, "parting_H1–H2_Å": 0.98, "bonded": "H to 1 Ru (×2)"}, "top": {"eV_against_the_top_on_the_structures_mesh": 0.0, "parting_H1–H2_Å": 1.06, "bonded": "H to 1 Ru (×2)"}, "after": {"eV_against_the_top_on_the_structures_mesh": -0.64, "parting_H1–H2_Å": 3.03, "bonded": "H to 3 Ru (×2)"}}, "at_the_top": {"bonds_to_the_slab_Å": {"H1–Ru(s)": [1.68], "H2–Ru(s)": [1.68]}, "bader_charge_e": -0.14, "bader_charges_e": {"H1": -0.07, "H2": -0.07}, "work_function_eV": {"the_layer_alone": 3.59, "with_it": 3.55}, "wavenumbers_cm-1": "461i 164 397 456 1867 1892", "to_the_nearest_spectators_Å": ["H1–H(l) 2.19", "H2–H(l) 2.32", "H2–H(l) 2.35"], "structure_Å": "H1 0.00 0.00 1.51; H2 -0.07 -1.06 1.52; Ru(s) 0.01 -0.55 -0.08; H(l) 1.53 0.83 2.84; H(l) -2.16 -0.91 2.52; H(l) -0.95 -2.97 2.57"}}, "notes": ["Some of the clean face's values are from a cell of another width."], "doubts": ["Some of these results are doubtful; see the notes after them."], "notes_on_the_results": {"doubts": ["In rev-vdW-DF2 3 of 5 starts of H2* didn't stay as they were. The lowest of those became 2 H*, 0.75 eV below the given state, which may be short-lived.", "On PET-MAD 9 of 40 starts of H2* on the clean face broke up, so it may split as it lands. Its state is only the lowest that stayed whole."]}, "run_times": ["a search for a fragment's layers with the learned potential PET-MAD (217 atoms): 6,153 s on 16 vCPUs (AMD EPYC).", "anneals by molecular dynamics, and relaxations with a learned potential, and not DFT (152 atoms): 63 s on one shared H100.", "relaxations with a learned potential, and not DFT (152 atoms): 2 s on one shared H100.", "rev-vdW-DF2 relaxation of a slab in our DFT code, 4 runs (152 atoms): 482 to 696 s each on 16 vCPUs (AMD EPYC).", "rev-vdW-DF2 single point on a slab in our DFT code, with a search for lower electronic states, 4 runs (152 to 154 atoms): 56 to 2,230 s each on 16 vCPUs (AMD EPYC, Intel Xeon).", "a search for a fragment's poses with the learned potential PET-MAD (102 atoms): 235 s on 16 vCPUs (AMD EPYC).", "a search for a step's saddles with the learned potential PET-MAD, 2 runs (102 to 154 atoms): 951 to 1,534 s each on 16 vCPUs (AMD EPYC).", "a search for a fragment's poses among spectators with the learned potential PET-MAD (154 atoms): 853 s on 16 vCPUs (AMD EPYC).", "rev-vdW-DF2 search for a saddle and its ends in our DFT code, with the learned potential PET-MAD choosing the steps (154 atoms): 9,625 s on 16 vCPUs (Intel Xeon).", "r²SCAN+rVV10 single point on a slab in our DFT code, with a search for lower electronic states, 2 runs (152 to 154 atoms): 573 to 921 s each on 16 vCPUs (Intel Xeon).", "optB88-vdW single point on a slab in our DFT code, with a search for lower electronic states, 2 runs (152 to 154 atoms): 287 to 354 s each on 16 vCPUs (Intel Xeon).", "RPBE single point on a slab in our DFT code, with a search for lower electronic states, 2 runs (152 to 154 atoms): 133 to 204 s each on 16 vCPUs (Intel Xeon).", "rev-vdW-DF2 force constants of an adsorbate by finite differences in our DFT code (154 atoms): 403 s on 16 vCPUs (AMD EPYC)."]}